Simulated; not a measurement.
{"formula": "MnIr3Al2", "space_group": "P4/mmm", "property": "relaxed structure and formation energy", "method": {"name": "r²SCAN", "program": "our DFT code", "known_error": "On magnetic metals in our tests, it missed measured formation enthalpies by 0.08 eV per atom and volumes by 2% on average. Its competing phases and elements may have used any of our builds. Put on one zero, their energies agreed within 0.13 meV per atom in nine of ten, but about one magnetic run in fifty ended in another state."}, "notes": ["A learned potential took the relaxation's first steps, and DFT finished it. No distortion of lower symmetry was looked for, except any that an order of spins or orbitals brings, so the crystal may be unstable against one.", "The values with spin–orbit coupling rest on a further run, with no atom moved and the spins started along c. All the others leave it out. In our tests on six compounds, our DFT code and VASP differed by 0.01 eV per atom on average in the coupling's effect on the formation energy.", "The hull is built from a list of measured and predicted phases of these elements, in the same method. Most of those were relaxed by a learned potential and then loosely by DFT, which in a few left the potential's cell as it was.", "In our tests the cohesive energies of 22 transition metals missed by 0.4 eV per atom on average, and a compound carries its elements' errors in proportion.", "The states at the Fermi level are averaged over about 0.1 eV.", "A label such as Ir1 counts that element's sites, in the structure's order.", "The formation energy is relative to antiferromagnetic δ-Mn (lower in r²SCAN than its usual form), fcc Ir and fcc Al.", "r²SCAN can give a metal moments that are too large, or that the real one lacks, and can choose the wrong order."], "caution": "Some of these results are doubtful; see the notes after them.", "values": {"formation_energy_eV_per_atom": -0.851, "energy_above_hull_meV_per_atom": 15, "cohesive_energy_eV_per_atom": 6.15, "band_gap_eV": 0.0, "states_at_fermi_level_per_eV_per_atom": 0.21, "unenhanced_sommerfeld_coefficient_mJ_per_K2_per_mol_of_atoms": 0.5, "density_g_per_cm3": 13.89, "volume_Å3_per_atom": 13.66, "magnetic_order": "antiferromagnetic", "kind_of_order_is_decided_in_this_method": true, "net_moment_μB_per_formula_unit": 0.0, "formation_energy_with_spin_orbit_eV_per_atom": -0.827, "band_gap_with_spin_orbit_eV": 0.0, "states_at_fermi_level_with_spin_orbit_per_eV_per_atom": 0.21, "dimensions_of_bonding": 3, "is_polar": false, "nearest_neighbours_Å": {"Ir–Al": 2.56, "Mn–Ir": 2.65}, "neighbours": {"Mn": "8 Ir at 2.65 Å, 2 Al at 3.01 Å and 4 Mn at 3.01 Å", "Ir1": "8 Al at 2.61 Å and 6 Ir (2 at 2.94 and 4 at 3.01 Å)", "Ir2": "4 Al at 2.56 Å, 4 Mn at 2.65 Å and 5 Ir (1 at 2.94 and 4 at 3.01 Å)", "Al": "8 Ir (4 at 2.56 and 4 at 2.61 Å), 1 Mn at 3.01 Å and 5 Al (4 at 3.01 and 1 at 3.03 Å)"}, "lowest_mixture_of_other_formulas": [{"formula": "MnIr6Al5", "space_group": "Cmmm", "share_of_atoms": 0.8, "formation_energy_eV_per_atom": -0.962, "structure_is_from": "Alexandria"}, {"formula": "MnIr", "space_group": "P4/mmm", "share_of_atoms": 0.2, "formation_energy_eV_per_atom": -0.471, "structure_is_by_analogy": true}], "energy_above_that_mixture_meV_per_atom": 13}, "structure": {"cell": {"a": 3.009, "c": 9.052}, "sites": [["Mn", "1a", 0, 0, 0], ["Ir", "1d", 0.5, 0.5, 0.5], ["Ir", "2h", 0.5, 0.5, 0.175], ["Al", "2g", 0, 0, 0.3324]], "relaxed_in": "r²SCAN", "before_relaxation": {"source": "a calculated one from the Alexandria database", "space_group": "P4/mmm", "cell": {"a": 3.021, "c": 9.161}, "sites": [["Mn", "1a", 0, 0, 0], ["Ir", "1d", 0.5, 0.5, 0.5], ["Ir", "2h", 0.5, 0.5, 0.1735], ["Al", "2g", 0, 0, 0.3317]]}}, "notes_on_the_results": {"notes": ["The crystal lies 15 meV per atom above another structure of this formula, one built by analogy with a form of MnNi₃Al₂, in space group P-3m1. That structure has a formation energy of −0.866 eV per atom and 13.6 Å³ per atom, and is listed with 6 atoms in its primitive cell. On its own mesh of k-points, that structure's gap is zero in r²SCAN.", "A non-collinear magnetic order, of which none was calculated, is likely to be lower.", "Its electrons could fill whole bands, but these overlap the next by at least 1.82 eV."]}, "run_times": {"relaxation_and_ground_state": ["The learned potential PET-OMat, first guess at the structure, which DFT may not use (6 atoms): 8 s on 4 vCPUs (AMD EPYC).", "Our DFT code, r²SCAN single point, 11 runs (spin-polarised): from 9 s (6 atoms, 128 k-points) to 20 s (6 atoms, 1,024 k-points) on 4 vCPUs (Intel Xeon), summing to 2.5 min.", "Our DFT code, r²SCAN single point, 5 runs (spin-polarised): from 10 s (12 atoms, 300 k-points, light settings) to 40 s (24 atoms, 256 k-points) on 16 vCPUs, summing to 97 s.", "Our DFT code, r²SCAN relaxation (6 atoms, 432 k-points, spin-polarised, 5 steps): 21 s on 4 vCPUs (Intel Xeon).", "Our DFT code, r²SCAN relaxation, 4 runs (spin-polarised): from 11 s (12 atoms, 242 k-points, 5 steps) to 23 s (12 atoms, 243 k-points, 5 steps) on 16 vCPUs, summing to 66 s.", "Our DFT code, r²SCAN single point with band energies (12 atoms, 512 k-points, bands at 155 k-points, spin-polarised): 15 s on 16 vCPUs (AMD EPYC).", "Our DFT code, r²SCAN single point with density of states (12 atoms, 162 k-points, 1,296-point k-mesh for the density of states, spin-polarised): 15 s on 16 vCPUs (Intel Xeon).", "Our DFT code, r²SCAN+SOC single point with density of states (12 atoms, 162 k-points, 1,296-point k-mesh for the density of states): 51 s on 16 vCPUs (Intel Xeon).", "Together these used 77 vCPU-minutes."]}}